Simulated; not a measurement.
{"formula": "SrAg2Zn10", "space_group": "Fmmm", "property": "orbital make-up of the electronic states", "method": {"name": "r²SCAN, with Löwdin's projections of the states", "program": "our DFT code", "known_error": "In our tests on 61 crystals, our DFT code and VASP agreed within 0.05 eV on a centre and 1 point on a share nine times in ten, but another choice of orbitals often changes a share by 10 to 60% of itself, and typically moves a centre by 0.1 eV, or by 0.3 for an early metal's d and 0.7 for a metal's p."}, "notes": ["Our DFT code projects the states on free atoms' orbitals, made orthogonal by Löwdin's method, and our own script averages over energy, so counts and shares are approximate.", "A shell's centre is the mean energy of the middle 80% of its filled states, over all its element's atoms, and its marks are the means around their 10% and 90% points. Its count includes its share of the bonds, so a formally empty shell has one too.", "In our tests against measurement (in arXiv:1505.05245 and arXiv:2007.11150), r²SCAN put the d states of Zn and Cd 1.6 to 3.2 eV too high.", "Energies are from the Fermi level, and states are counted down to −12 eV, or −17 for Zn 3d. A shell may have gaps between its marks, so its centre is a mean and needn't be a level. Weight in a distant band can pull a mark far out, and the centre too.", "Densities of states are of both spins, and are converged to about 5%, except beside narrow peaks and in dips. Those at the Fermi level are averaged over about 0.1 eV, so beside a steep edge they take in its tail.", "The empty d shell of Sr is projected on for the shares, and not for the counts.", "The d shell of Sr is wide enough to take in part of the neighbours' states, so its weight at the Fermi level can be too high."], "caution": "Some of these results are doubtful; see the notes after them.", "values": {"filled_shells": {"Ag 4d": {"electrons_per_atom": 9.9, "centre_eV": -5.4, "lower_mark_eV": -6.9, "upper_mark_eV": -4.2}, "Zn 3d": {"electrons_per_atom": 10.0, "centre_eV": -7.58, "lower_mark_eV": -8.2, "upper_mark_eV": -7.1}}, "states_at_the_fermi_level_per_eV_per_atom": 0.37, "mean_states_per_eV_per_atom_in_ranges_from_the_fermi_level": {"−1.5 to 0 eV": 0.33, "−0.3 to 0 eV": 0.36, "0 to 0.3 eV": 0.35, "0 to 1.5 eV": 0.25}, "shares_at_the_fermi_level_percent": {"Sr 4d": 26, "Ag 4d": 3, "Zn 3d": 1, "the rest": 70}, "states_at_the_fermi_level_per_eV_per_atom_of_its_element": {"Sr 4d": 1.24, "Ag 4d": 0.061, "Zn 3d": 0.007}}, "structure": {"cell": {"a": 5.286, "b": 12.656, "c": 13.016}, "sites": [["Sr", "4a", 0, 0, 0], ["Ag", "8e", 0.25, 0.25, 0], ["Zn", "8d", 0.25, 0, 0.25], ["Zn", "16m", 0, 0.1133, 0.3805], ["Zn", "16m", 0, 0.1782, 0.1802]], "relaxed_in": "r²SCAN", "starting_structure": "a calculated one from the Alexandria database"}, "ground_state": {"method": "r²SCAN", "program": "our DFT code", "energy_above_hull_meV_per_atom": 101, "magnetic_order": "none"}, "notes_on_the_results": {"notes": ["Within 1.5 eV of the Fermi level the density of states, per eV and atom and averaged over about 0.1 eV, is highest (0.39) at +0.05 eV. Within 1.5 eV of the Fermi level it is lowest (0.20) at +0.80 eV.", "The rest of the states lies in shells that aren't named, such as most elements' outer s, or in no orbital, as between the atoms. At the Fermi level it is so large that the named shells are a poor description. Most metals' empty p shells aren't projected on, so their neighbours' counts and shares take in part of that weight."]}, "run_times": {"this_property": ["Our DFT code, r²SCAN single point with density of states, 2 runs (13 atoms, 8×8×8 k-mesh, 15×15×15 k-mesh for the density of states): 50 s each on 16 vCPUs (AMD EPYC).", "Of these, the runs added for the analysis of the shells (methods run: r²SCAN) used 13 vCPU-minutes.", "Of these, the runs added for the analysis of the Fermi level (methods run: r²SCAN) used 13 vCPU-minutes.", "A calculation may also rest on runs that weren't added for it."]}}